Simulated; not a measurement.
{"formula": "Sc2Hf2Zr", "space_group": "R-3m", "property": "optical response and colour of a metal", "method": {"name": "r²SCAN", "program": "dft", "known_error": "In our tests on 21 metals, its reflectance near 633 nm missed the measured one by 4 percentage points in the median, but by 19 to 28 in copper, TiN and AuAl₂, and in an earlier test by 38 in VN."}, "notes": ["The spectrum is that of independent particles, without local fields or spin–orbit coupling. The free electrons' damping isn't calculated, but taken as 0.1 eV. The transitions between bands are smeared by 0.1 eV, and their lifetimes, which would smooth peaks and dips, are left out.", "A reflectance is a flat surface's at normal incidence, and the colour is that of its mirror reflection in daylight. They and ε are means over polarisations. The film is free-standing and has that mean ε, and the sunlight is AM1.5G. The sphere is far smaller than the wavelength, and a value for a range is a mean over photon energy.", "These are the figures of the magnetic order that is given, and can change much with that order. The plasma energy and colour can be far off if the moments are false.", "The lowest plasmon is taken as the first energy at which ε₁ rises through zero with an ε₂ under 2, or under 5 if that zero is sharp. The strongest peak of energy loss can lie far higher. Over 8 eV ε₁ often grazes zero, so the plasmon can be many eV wide, and another zero could have counted. Its energy hasn't been tested against measurement."], "caution": "The crystal's structure or ground state is in some doubt; see the notes after the results.", "values": {"unscreened_plasma_energy_of_free_electrons_eV": 3.04, "least_unscreened_plasma_energy_over_polarisations_eV": 2.09, "polarisation_of_plasmon_and_onset": "across c", "lowest_plasmon_eV": 15.18, "interband_onset_eV": null, "reflectance_percent": {"450 nm": 46, "550 nm": 52, "633 nm": 55, "650 nm": 56}, "permittivity_at_633_nm": {"ε1": -3.8, "ε2": 16}, "interband_ε2": {"0.5 eV": 80, "0.75 eV": 50, "1 eV": 39, "1.25 eV": 32, "1.5 eV": 22, "2 eV": 15, "3 eV": 12, "5 eV": 6.3}, "plasmonic_quality_−ε1/ε2_at_633_nm": 0.24, "colour_CIELAB": {"L*": 77, "a*": 1, "b*": 6, "C*": 6}, "sunlight_absorbed_by_an_opaque_piece_percent": 40, "daylight_through_a_10_nm_film_percent": 31, "width_of_hyperbolic_range_eV": 0.0, "absorption_of_a_small_sphere_in_water_um2_per_um3": {"400 to 700 nm": 20, "700 to 1350 nm": 5.5}, "mean_interband_ε2_from_800_to_2500_nm": 43}, "structure": {"cell": {"a": 3.197, "c": 39.69}, "sites": [["Sc", "6c", 0, 0, 0.4006], ["Hf", "6c", 0, 0, 0.1978], ["Zr", "3a", 0, 0, 0]], "relaxed_in": "r²SCAN", "starting_structure": "a calculated one from the Alexandria database"}, "ground_state": {"method": "r²SCAN", "program": "dft", "energy_above_hull_meV_per_atom": 96, "magnetic_order": "antiferromagnetic"}, "notes_on_the_results": {"notes": ["The free electrons' plasma energy is 3.04 eV (3.4 across c and 2.1 along c). The plasmon is given for light polarised across c, where the crystal conducts best. That polarisation's ε₁ first rises through zero at 7.73 eV, but with an ε₂ of 3.1 that is too damped to count as a plasmon. With such a loss a zero counts only if its width is under a fifth of its energy, and this one's width is more than that energy. The lowest zero that is sharp, or has little loss, is the plasmon at 15.18 eV.", "For light polarised across c, the ε₂ of the transitions between bands is already over 1 at 0.3 eV, the lowest energy that is looked at, so no onset is given. A clear window, in which it stays under 1 just above the plasmon, is looked for only where the plasmon lies under 5 eV.", "The absorption of a small sphere of it in water has no strong, clear peak between 0.5 and 5 eV, but rises to 84 μm² per μm³ by 5 eV. The sphere's plasmon needs ε₁ near −3.5 and a small ε₂.", "From 3.41 eV to 3.52 eV, ε₁ is negative for one polarisation and positive for another, and that is the widest of several such stretches. But to count as hyperbolic it has to be larger in size than ε₂ in both, and no such range is 0.05 eV wide. Within that stretch it comes nearest at 3.48 eV, where ε is −0.83 + 11i across c and 0.13 + 10i along c.", "The remaining notes are on the crystal's structure and ground state.", "DFT often gives a metal weak moments that the real one lacks, so this one's may not be real."]}, "run_times": {"this_property": ["r²SCAN single point with independent-particle optics (5 atoms, 675 k-points, 104 bands, k·p interpolation between the k-points, spin-polarised): 5.5 min on 4 vCPUs (Intel Xeon)."]}}